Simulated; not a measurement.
{"formula": "RbPb2F7", "space_group": "Cmmm", "property": "band gap", "method": {"name": "HSE06, without phonons or spin–orbit coupling, but for the values that name the coupling", "program": "dft", "known_error": "In our tests HSE06 closed several narrow gaps, of up to 0.3 eV, and an optical one of 0.75 eV. A zero can also be false where the real crystal has a lower symmetry."}, "notes": ["The calculation keeps the crystal's symmetry, so it could miss a gap that needs orbitals or charges to order, or atoms to pair."], "caution": "The crystal's structure or ground state is in some doubt; see the notes after the results.", "structure": {"cell": {"a": 7.209, "b": 11.476, "c": 4.443}, "sites": [["Rb", "2a", 0, 0, 0], ["Pb", "4j", 0, 0.3056, 0.5], ["F", "2c", 0.5, 0, 0.5], ["F", "4i", 0, 0.2909, 0], ["F", "8q", 0.1874, 0.1438, 0.5]], "relaxed_in": "r²SCAN", "starting_structure": "a calculated one from the Alexandria database"}, "values": {"band_gap_eV": 0.0, "band_gap_with_spin_orbit_eV": 0.0}, "ground_state": {"method": "r²SCAN", "program": "dft", "energy_above_hull_meV_per_atom": 92, "band_gap_eV": 0.0, "band_gap_with_spin_orbit_eV": 0.0, "magnetic_order": "none"}, "notes_on_the_results": {"notes": ["When HSE06 is made self-consistent with spin–orbit coupling, there is still no gap.", "The remaining notes are on the crystal's structure and ground state.", "In our runs, under 1% of the halogen-rich crystals that began from a measured structure were metals without moments. So the real crystal may distort, split its valences or take moments, and have a gap, though HSE06 seldom opened one in such a metal's own structure."]}, "run_times": {"this_property": ["HSE06 single point with band energies (10 atoms, 90 k-points, bands at 5 k-points): 19 s on 16 vCPUs (Intel Xeon).", "r²SCAN+SOC single point with band energies (10 atoms, 150 k-points, with a search for the band edges over many further k-points): 25 s on 16 vCPUs (Intel Xeon).", "HSE06+SOC single point with band energies (10 atoms, 90 k-points, bands at 2 k-points): 1.9 min on 16 vCPUs (AMD EPYC).", "Together these used 42 vCPU-minutes."]}}